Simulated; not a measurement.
{"formula": "Cs2SnI5Cl", "space_group": "I4mm", "property": "spin–orbit splittings at the band edges", "method": {"name": "r²SCAN with spin–orbit coupling", "program": "dft", "known_error": "In our tests on 11 semiconductors with no atom heavier than tellurium, r²SCAN's split-off energies were typically 5% under the measured ones (in Carrier and Wei, arXiv:cond-mat/0403409), while its gaps are usually too narrow, and its spin splittings have had only one test against measurement (Sakano et al., arXiv:1205.3005)."}, "notes": ["The bands, and so the gap, were made self-consistent with spin–orbit coupling, with no atom moved.", "Coordinates of k are in the reciprocal axes of the conventional cell."], "caution": "Some of these results are doubtful; see the notes after them.", "structure": {"cell": {"a": 8.158, "c": 11.337}, "sites": [["Cs", "4b", 0, 0.5, 0], ["Sn", "2a", 0, 0, 0.2473], ["I", "2a", 0, 0, 0.5006], ["I", "8c", 0.2484, 0.2484, 0.2487], ["Cl", "2a", 0, 0, 0.0289]], "relaxed_in": "r²SCAN+rVV10", "starting_structure": "a calculated one from the Alexandria database"}, "values": {"r²SCAN_gap_without_the_coupling_eV": 0.51, "r²SCAN_gap_with_the_coupling_eV": 0.41, "valence_top_at": "near k = (0.01, 0.01, 0)", "conduction_bottom_at": "near k = (0.01, 0.01, 0)", "valence_spin_splitting_meV": 3, "valence_spin_splitting_coefficient_α_eV_Å": 0.11, "conduction_spin_splitting_meV": 7, "conduction_spin_splitting_coefficient_α_eV_Å": 0.33}, "ground_state": {"method": "r²SCAN+rVV10", "program": "dft", "energy_above_hull_meV_per_atom": 16, "magnetic_order": "none"}, "notes_on_the_results": {"notes": ["r²SCAN's gap with the coupling, 0.41 eV, is well under HSE06's with spin–orbit coupling, 0.86, which can make the spin splittings many times too large.", "Without the coupling, the valence edge at Γ has three levels within 106 meV. With it, the second pair of levels there lies 47 meV lower than the first, and the third 422 meV lower. The closest fit to one threefold level has a split-off energy of 390 meV. That doesn't count as a value, since without the coupling another level lies 353 meV lower, and the coupling here may be strong enough to mingle the two.", "Without the coupling, the conduction edge isn't a threefold level that lies clear of the other bands, so it gets no split-off energy.", "Spins at the valence edge: the band's two branches lie 2.6 meV apart. The edge lies 0.011 Å⁻¹ from Γ, where time reversal makes them meet, and under 1 meV higher than the band there. Near Γ they part by 2αk, with a linear coefficient α of 0.11 eV Å across [0 0 1] and next to nothing along it. The spins circle round the point at right angles to k, in Rashba's pattern. Their component along any one axis makes up at most 50% of their squared length, with each direction of k weighted by its splitting squared. Rashba's pattern makes up 100% of the spins' squared length, with the same weights.", "Spins at the conduction edge: the band's two branches lie 7.4 meV apart. The edge lies 0.011 Å⁻¹ from Γ, where time reversal makes them meet, and 1.7 meV lower than the band there. Near Γ they part by 2αk, with a linear coefficient α of 0.33 eV Å across [0 0 1] and next to nothing along it. The spins circle round the point at right angles to k, in Rashba's pattern. Their component along any one axis makes up at most 50% of their squared length, with each direction of k weighted by its splitting squared. Rashba's pattern makes up 100% of the spins' squared length, with the same weights.", "The remaining notes are on the crystal's structure and ground state.", "In r²SCAN+rVV10, a gap as narrow as this crystal's is often half the real one, or less."]}, "run_times": {"this_property": ["r²SCAN single point, 2 runs (9 atoms): 18 s (3×3×3 k-mesh) and 33 s (5×5×5 k-mesh) on 4 vCPUs (Intel Xeon).", "r²SCAN single point with band energies, 2 runs (9 atoms, 75 k-points): 22 s (bands at 3 k-points) and 77 s (bands at 59 k-points) on 4 vCPUs (Intel Xeon).", "r²SCAN+SOC single point with band energies (9 atoms, 75 k-points, with a search for the band edges over many further k-points): 27 s on 16 vCPUs (AMD EPYC).", "Together these used 17 vCPU-minutes."]}}